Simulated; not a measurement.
{"formula": "MnV2Se2S2", "space_group": "C2/m", "property": "refractive index and optical absorption", "method": {"name": "r²SCAN by independent particles, moved to HSE06's gap, without excitons, local fields, phonons or spin–orbit coupling", "program": "dft", "known_error": "We have no test on magnets, and in our tests on 54 other crystals with direct gaps over 1.2 eV, it missed the refractive index measured below the gap by 3% on average."}, "notes": ["HSE06 can open a false gap in a magnetic chalcogenide, pnictide or intermetallic compound of V, Cr, Fe, Co or Ni that is really a metal, or make a real gap far too wide: in one of our tests three times the measured one.", "The onsets share the error of HSE06's gap. In our tests on 44 magnetic insulators of 3d metals, HSE06 missed the measured gap, mostly an edge of absorption, by 0.7 eV on average, and was usually too wide.", "Coordinates of k are in the reciprocal axes of the conventional cell.", "The remaining notes are on the crystal's structure and ground state.", "r²SCAN can choose the wrong magnetic order, or give one to a crystal that really has none."], "caution": "Some of these results are doubtful; see the notes after them.", "values": {"refractive_index_at_long_wavelengths": 3.34, "electronic_permittivity": 11.1, "refractive_index_at_589_nm": 3.81, "refractive_index_at_589_nm_by_polarisation": {"at 36° from a": 3.59, "along b": 3.85, "at 12° from c": 3.99}, "birefringence_at_long_wavelengths": 0.467, "birefringence_at_589_nm": 0.404, "abbe_number": null, "onset_of_direct_absorption_at_1_per_μm_eV": 1.49, "onset_above_band_gap_eV": 0.39, "onset_of_direct_absorption_at_10_per_μm_eV": 1.58, "direct_absorption_at_589_nm_per_μm": 18, "efficiency_of_an_ideal_solar_cell_0.5_μm_thick_by_direct_absorption_percent": 21.5}, "structure": {"cell": {"a": 13.072, "b": 3.572, "c": 6.083, "beta": 113.93}, "sites": [["Mn", "2a", 0, 0, 0], ["V", "4i", 0.2543, 0, 0.2806], ["Se", "4i", 0.118, 0, 0.4681], ["S", "4i", 0.3564, 0, 0.0077]], "relaxed_in": "r²SCAN", "starting_structure": "a calculated one from the Open Quantum Materials Database"}, "ground_state": {"method": "r²SCAN", "program": "dft", "energy_above_hull_meV_per_atom": 37, "magnetic_order": "ferrimagnetic", "kind_of_order_is_decided_in_this_method": false}, "notes_on_the_results": {"notes": ["Every transition is moved up by 1.21 eV, which makes the least direct gap 1.49 eV, as in HSE06. The band gap in HSE06 is 1.10 eV, and without a phonon or the flip of a spin nothing is absorbed between the two.", "The transition across r²SCAN's least direct gap, at a point near k = (1, 0.18, 0), is weak: its Kane energy 2|p|²/m is 0.23 eV, as a mean over polarisations. No transition at that point up to 3.0 eV higher has a mean Kane energy of 1 eV. But absorption is strong just above that gap, so the transition across the least direct gap doesn't describe the edge.", "Some polarisation reaches 1 per μm at 1.49 eV, and at 1.70 eV all of them do, a spread of 0.21 eV. The first polarisation lies at 5° from c and the last along b, 90° apart.", "Up to 8 eV, the mean ε₂, smoothed by 0.1 eV, has peaks of 9.2 at 2.3 eV, 9.2 at 2.8 eV and 11 at 4.7 eV.", "Light of 589 nm lies above the direct gap, so the index there is the real part of a complex one, which we haven't tested and which can change fast with the wavelength. The mean index doesn't rise from 656 nm to 486, where it is 4.00 and 3.36, so it has no Abbe number.", "Sunlight (AM1.5G) offers 44.2 mA/cm² above the band gap of 1.10 eV, of which a film 500 nm thick on a mirror, with no reflection at its front, absorbs 29.3 by direct transitions. With only the radiative loss of a perfect absorber with that gap, a film's efficiency would be 21.5%. That is as uncertain as the absorption near the edge.", "The shift exceeds the gap that it corrects, so the strength of the absorption near the edge is uncertain. Where that absorption is strong, the index is uncertain too, even at long wavelengths. In a magnet one shift for all transitions is crude, and those within an ion's own shell, which colour many such crystals, are missing.", "The remaining notes are on the crystal's structure and ground state.", "The magnetic order is undecided, since the lowest states are too close to rank with confidence.", "The gap depends on the order: in r²SCAN and on the same k-points, another state, with opposed spins and no net moment, has a gap that is 0.15 eV wider.", "Calculated moments can open a gap as narrow as this crystal's in one that is really a metal, as r²SCAN's do in TaSe₂, though a real gap may also be wider."]}, "run_times": {"this_property": ["HSE06 single point with band energies, 2 runs (7 atoms, 72 k-points, bands at 9 k-points, spin-polarised): 40 to 50 s each on 16 vCPUs (Intel Xeon).", "PBEsol+U single point, 6 runs (7 atoms, 30 k-points, spin-polarised): 5 to 23 s each on 4 vCPUs (Intel Xeon), summing to 75 s.", "PBEsol+U search for the lowest filling of the orbitals (7 atoms, 30 k-points, spin-polarised, light settings): 2.1 min on 4 vCPUs (Intel Xeon).", "r²SCAN single point with independent-particle optics (7 atoms, 432 k-points, 216-point k-mesh for the optics, 85 bands, k·p interpolation between the k-points, spin-polarised): 54 s on 16 vCPUs (Intel Xeon).", "r²SCAN single point with independent-particle optics (7 atoms, 432 k-points, 1 k-point for the optics, 25 empty bands, spin-polarised): 37 s on 16 vCPUs (Intel Xeon).", "Together these used 62 vCPU-minutes."]}}